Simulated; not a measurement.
{"property": "hyperfine couplings of a paramagnetic defect, as ESR and ENDOR would see them", "host": "polar orthorhombic HfO₂", "formula": "HfO2", "defect": "Si on a site of Hf next to Ta on a site of Hf", "symbol": "Si_Hf–Ta_Hf", "charge": 0, "spin_S": "1/2", "method": "Every coupling is calculated by DFT, and not measured, in the plane-wave PAW program VASP 6.6.1 (a patched build), with the tensors as in Szász, Hornos, Marsman and Gali (Phys. Rev. B 88, 075202). Each is under its method's name: the screened hybrid HSE06; DD-PBE0, an unscreened hybrid with a share of 1/ε∞ = 0.212 of exact exchange (with ε∞ from r²SCAN in our DFT code); the meta-GGA r²SCAN; or the GGA PBEsol. With less exact exchange a trapped carrier tends to spread further. The cell has 144 sites, on r²SCAN's lattice from our DFT code, with the Γ point alone, a cutoff of 400 eV and the PAW files Hf_sv, O, Si_GW and Ta_sv_GW. The starting structure and the spin came from an earlier search over sites, shapes and spins, in r²SCAN and HSE06 in our DFT code. HSE06 relaxed it at that spin, aiming at forces under 0.05 eV/Å. Each method was then made self-consistent at that one structure and spin, from HSE06's orbitals. The contact term includes VASP's perturbative term for the core's polarisation at O, which VASP finds with a GGA's potential in every method. It leaves out the frozen core's polarisation at Hf, Si and Ta. No quadrupole coupling is given for Ta and Hf, as the field gradient there depends too much on the PAW file or on spin–orbit coupling. The calculation is scalar-relativistic, with no spin–orbit coupling, and so has no g shift and no orbital term. It has no vibrations either. Nuclear spins, moments and abundances are from EasySpin's table, after Stone (IAEA INDC(NDS)-0658 and 0650).", "lab_check": "For transition-metal guests' own nuclei, the method missed its check against 28 measured couplings: HSE06's median error in a coupling's size was 39%, with 8 within 30%. DD-PBE0's was 39%, r²SCAN's 51% and PBEsol's 48%. Even the 16 d³ and d⁵ ions of V to Fe, which have little orbital moment, were all too small in size in HSE06, by 30 to 57%. The 5 d⁷ and d⁸ ions of Co, Ni and Cu, whose orbital term is left out, were all too large, by 15 to 216%. For nuclei other than transition-metal guests' own, the method passed its check against 73 measured couplings of 45 centres: HSE06's median error in a coupling's size was 7%, with 65 within 30%. DD-PBE0's was 7%, r²SCAN's 10% and PBEsol's 19%. HSE06's median error in 16 measured quadrupole couplings' sizes was 8%, and 58 of 71 centres had the point group of their source's model. Signs weren't checked, and many of the measured values were read from abstracts or from others' tables. Another 8 measured centres have no finished calculation.", "known_error": "In tests in HSE06 on a few centres, the largest coupling of the atom with the most spin changed by up to 7% in a cell twice as large (5 centres, in SiC, AlN, Si₃N₄ and HfO₂), by up to 3% with a higher cutoff and finer grids (9 centres), and by under 1% when relaxed further (10). In the first two of those tests, weaker couplings changed by up to 11% and 6%. All of those were at the Γ point. For five more centres in smaller cells of InGaZnO₄, In₂O₃ and ZnO, three of them at a mean-value point, the higher cutoff and finer grids changed none by over 4%. In narrower gaps the spin reaches further, and the errors are larger: for Se⁺ in Si, in PBEsol, 512 sites on a mesh changed the nearest Si's coupling by about 20%, and a weaker one by over a factor of two. Each PAW file was tested on a few small radicals or free ions, against all-electron X2C in PySCF in the same functional, with the coupling's operator by our own code. Each isotope below has VASP's error in a for the worst test with s-like spin, and for the worst with pure p or d spin, whose a comes from polarisation alone, where there was such a test. Those errors are percentages of the all-electron HSE06 value, and a positive one lies on the side away from zero. With p or d spin, much of r²SCAN's and PBEsol's difference from HSE06 in a is this error in the core's treatment, so b and the atoms' spins compare the functionals more fairly. The field gradients weren't tested in that way. Quadrupole couplings of B, Zn, Ga, Ge and In may be somewhat off. Searching 61 defects again, with three times the random moves, found a lower state at 7 of their 183 stable charges (4%).", "definitions": "Couplings are for H = S·A·I, with the state's whole spin S, and include the sign of the isotope's magnetic moment. The isotropic part a is the contact term. The axial part b is half of the dipolar principal value of largest size, so an axial tensor has a + 2b along its axis and a − b across it. At g = 2, 28.0 MHz splits a line by 1 mT. Vzz is the electric field gradient's principal value of largest size, and η is |Vxx − Vyy|/|Vzz|. In the methods other than HSE06, b and Vzz are from the principal values whose axes lie nearest to HSE06's. An atom's spin is the net spin, in electrons, of all the space that is nearer to it than to any other atom, so a vacancy's is shared among its neighbours. The parts by angular momentum are those within its PAW sphere, which misses much of a diffuse orbital and can take in some of a neighbour's. Places are in Å from the defect's middle. They and the axes are in the Cartesian frame of the primitive cell below. A small v is a vacancy.", "notes": ["In the search this charge was never the lowest, at any Fermi level in the gap, so it would be seen only out of equilibrium, as after light or irradiation.", "No a is given in r²SCAN for Ta. In the other methods it may be well off too, through the PAW file. ", "In the search for starts this host's cell held electrons even around isovalent Zr, so a weakly held electron may be partly the host's own."], "structure_in_HSE06": {"in_words": "One Si lies 0.61 Å from a 7-fold site of Hf, with 3 O at 1.68 to 1.70 Å. One Ta lies on a 7-fold site of Hf, with 7 O at 1.93 to 2.27 Å. Those two atoms are 4.02 Å apart.", "atoms_as_element_x_y_z_spin": ["Si 1.41 1.43 0.04 0.60", "Ta -1.41 -1.43 -0.04 0.02", "O 0.41 2.59 -0.66 0.07", "O 1.71 1.92 1.64 0.04", "O 2.89 1.85 -0.69 0.05", "O -0.58 -0.33 -1.40 0.03", "O -2.27 -3.06 -0.72 0.00", "O -2.82 -0.56 1.16 0.00", "O -0.33 -0.17 1.19 0.05", "O -0.91 -2.50 1.67 0.00", "O 0.30 -2.46 -0.70 0.00", "O -3.06 -0.49 -1.29 0.00", "O 2.48 -0.53 1.27 0.03", "O 2.43 -0.68 -1.44 0.04"]}, "spin_on_all_atoms_by_element": {"HSE06": {"Hf": 0.04, "O": 0.35, "Si": 0.6, "Ta": 0.02}, "DD-PBE0": {"Hf": 0.04, "O": 0.35, "Si": 0.59, "Ta": 0.02}, "r²SCAN": {"Hf": 0.05, "O": 0.34, "Si": 0.59, "Ta": 0.02}, "PBEsol": {"Hf": 0.07, "O": 0.36, "Si": 0.54, "Ta": 0.03}}, "isotopes": {"²⁹Si": {"I": "1/2", "γ/2π_MHz/T": -8.465, "natural_abundance_percent": 4.6832, "tests_on_radicals": {"with s-like spin": {"all_electron_a_in_HSE06_MHz": -416, "VASP's_error_percent": {"HSE06": 1, "r²SCAN": -5, "PBEsol": 2}}, "with pure p spin": {"all_electron_a_in_HSE06_MHz": -145, "VASP's_error_percent": {"HSE06": 3, "r²SCAN": -15, "PBEsol": 8}}, "VASP's_error_in_b_in_HSE06_percent": -1}}, "¹⁸¹Ta": {"I": "7/2", "γ/2π_MHz/T": 5.163, "Q_barn": 3.17, "natural_abundance_percent": 99.988, "tests_on_radicals": {"with pure d spin": {"all_electron_a_in_HSE06_MHz": -978, "VASP's_error_percent": {"HSE06": 28, "r²SCAN": 41, "PBEsol": 19}}}}, "¹⁷O": {"I": "5/2", "γ/2π_MHz/T": -5.774, "Q_barn": -0.0256, "natural_abundance_percent": 0.038, "tests_on_radicals": {"with s-like spin": {"all_electron_a_in_HSE06_MHz": -275, "VASP's_error_percent": {"HSE06": 3, "r²SCAN": 15, "PBEsol": 6}}, "with pure p spin": {"all_electron_a_in_HSE06_MHz": -58.8, "VASP's_error_percent": {"HSE06": 5, "r²SCAN": 69, "PBEsol": 19}}, "VASP's_error_in_b_in_HSE06_percent": 2}}, "¹⁷⁷Hf": {"I": "7/2", "γ/2π_MHz/T": 1.728, "Q_barn": 3.37, "natural_abundance_percent": 18.6, "tests_on_radicals": {"with pure d spin": "none", "with s-like spin": {"all_electron_a_in_HSE06_MHz": 511, "VASP's_error_percent": {"HSE06": 10, "r²SCAN": 10, "PBEsol": 12}}, "VASP's_error_in_b_in_HSE06_percent": -7}}}, "about_the_shells": "No symmetry was imposed on the runs. The approximate point group has those of the crystal's operations that keep the nearby atoms within 0.07 Å (0.2 Å in a flexible network, if its bonds match), and the main spins and their couplings within 15%, in HSE06 or on a mesh if one was run. Spins and tensors are averaged over it, since the supercell and its k-point often have less symmetry than the defect. Where they split like nuclei by more than that, the group found is too low. A shell is the nuclei of one element that lie about as far from the defect's middle and whose principal values match within about 5% of the largest, by symmetry or by chance. Its values are their mean, and its place, neighbours and axis are those of one of them. Only the defect's own atoms, those with the most spin and the most strongly coupled are given, and none that lies nearly as close to the defect's image in the next cell. The values are for one frozen structure, whose spin can be gathered on fewer atoms than ESR finds. A real centre that hops or tunnels between like distortions shows their average, and one on another of the host's sites may differ.", "approximate_point_group": "C1", "shells": [{"nucleus": "²⁹Si", "count": 1, "role": "the defect's own and the one with the most spin in HSE06", "place_Å": "1.41 1.43 0.04", "neighbours": "3 O at 1.68 to 1.70 Å", "spin_on_each_atom": {"HSE06": 0.596, "DD-PBE0": 0.59, "r²SCAN": 0.592, "PBEsol": 0.541}, "spin_in_its_sphere_in_HSE06": {"s": 0.182, "p": 0.168, "d": 0.007}, "isotropic_a_MHz": {"HSE06": -1712, "DD-PBE0": -1699, "r²SCAN": -1690, "PBEsol": -1558}, "axial_b_MHz": {"HSE06": -58.0, "DD-PBE0": -57.4, "r²SCAN": -57.1, "PBEsol": -50.9}, "principal_values_in_HSE06_MHz": [-1828, -1654, -1653], "axis_of_b_in_HSE06": "0.30 0.94 0.16"}, {"nucleus": "¹⁸¹Ta", "count": 1, "role": "the defect's own", "place_Å": "-1.41 -1.43 -0.04", "from_the_nearest_atom_with_the_most_spin_Å": 4.02, "neighbours": "7 O at 1.93 to 2.27 Å", "spin_on_each_atom": {"HSE06": 0.016, "DD-PBE0": 0.017, "r²SCAN": 0.021, "PBEsol": 0.028}, "spin_in_its_sphere_in_HSE06": {"s": 0.002, "d": 0.017}, "isotropic_a_MHz": {"HSE06": -11.4, "DD-PBE0": -14.5, "PBEsol": -15.2}, "axial_b_MHz": {"HSE06": 1.64, "DD-PBE0": 1.81, "r²SCAN": 1.88, "PBEsol": 3.45}, "principal_values_in_HSE06_MHz": [-14.2, -12.0, -8.16], "axis_of_b_in_HSE06": "-0.04 0.10 0.99"}, {"nucleus": "¹⁷O", "count": 1, "place_Å": "0.41 2.59 -0.66", "from_the_nearest_atom_with_the_most_spin_Å": 1.68, "neighbours": "1 Si at 1.68 Å and 2 Hf at 2.18 to 2.21 Å", "spin_on_each_atom": {"HSE06": 0.069, "DD-PBE0": 0.069, "r²SCAN": 0.067, "PBEsol": 0.068}, "spin_in_its_sphere_in_HSE06": {"s": 0.008, "p": 0.05}, "isotropic_a_MHz": {"HSE06": -71.7, "DD-PBE0": -71.2, "r²SCAN": -72.8, "PBEsol": -68.0}, "core's_part_of_a_in_HSE06_MHz": 7.76, "axial_b_MHz": {"HSE06": -11.1, "DD-PBE0": -11.1, "r²SCAN": -10.9, "PBEsol": -10.3}, "principal_values_in_HSE06_MHz": [-93.8, -61.0, -60.1], "axis_of_b_in_HSE06": "-0.14 0.98 -0.13", "quadrupole_coupling_eQVzz/h_MHz": {"HSE06": -3.21, "DD-PBE0": -3.19, "r²SCAN": -3.06, "PBEsol": -3.0}, "η_in_HSE06": 0.98}, {"nucleus": "¹⁷O", "count": 1, "place_Å": "2.89 1.85 -0.69", "from_the_nearest_atom_with_the_most_spin_Å": 1.7, "neighbours": "1 Si at 1.70 Å and 2 Hf at 2.11 to 2.23 Å", "spin_on_each_atom": {"HSE06": 0.047, "DD-PBE0": 0.047, "r²SCAN": 0.044, "PBEsol": 0.045}, "spin_in_its_sphere_in_HSE06": {"s": 0.005, "p": 0.032}, "isotropic_a_MHz": {"HSE06": -49.0, "DD-PBE0": -48.7, "r²SCAN": -49.5, "PBEsol": -45.1}, "core's_part_of_a_in_HSE06_MHz": 4.88, "axial_b_MHz": {"HSE06": -7.39, "DD-PBE0": -7.38, "r²SCAN": -7.16, "PBEsol": -6.74}, "principal_values_in_HSE06_MHz": [-63.8, -42.0, -41.2], "axis_of_b_in_HSE06": "0.77 0.62 -0.16", "quadrupole_coupling_eQVzz/h_MHz": {"HSE06": 3.29, "DD-PBE0": 3.26, "r²SCAN": 3.16, "PBEsol": 3.06}, "η_in_HSE06": 0.84}, {"nucleus": "¹⁷O", "count": 1, "place_Å": "-0.33 -0.17 1.19", "from_the_nearest_atom_with_the_most_spin_Å": 2.63, "neighbours": "1 Ta at 2.07 Å and 2 Hf at 2.11 to 2.16 Å", "spin_on_each_atom": {"HSE06": 0.047, "DD-PBE0": 0.047, "r²SCAN": 0.044, "PBEsol": 0.046}, "spin_in_its_sphere_in_HSE06": {"s": 0.005, "p": 0.018}, "isotropic_a_MHz": {"HSE06": -46.7, "DD-PBE0": -46.5, "r²SCAN": -49.5, "PBEsol": -43.3}, "core's_part_of_a_in_HSE06_MHz": 2.35, "axial_b_MHz": {"HSE06": -4.05, "DD-PBE0": -4.05, "r²SCAN": -3.88, "PBEsol": -3.61}, "principal_values_in_HSE06_MHz": [-54.8, -42.7, -42.7], "axis_of_b_in_HSE06": "0.62 0.53 -0.58", "quadrupole_coupling_eQVzz/h_MHz": {"HSE06": 1.81, "DD-PBE0": 1.76, "r²SCAN": 1.67, "PBEsol": 1.36}, "η_in_HSE06": 0.47}, {"nucleus": "¹⁷O", "count": 1, "place_Å": "1.71 1.92 1.64", "from_the_nearest_atom_with_the_most_spin_Å": 1.69, "neighbours": "1 Si at 1.69 Å and 2 Hf at 2.09 to 2.25 Å", "spin_on_each_atom": {"HSE06": 0.039, "DD-PBE0": 0.039, "r²SCAN": 0.037, "PBEsol": 0.039}, "spin_in_its_sphere_in_HSE06": {"s": 0.004, "p": 0.028}, "isotropic_a_MHz": {"HSE06": -35.8, "DD-PBE0": -35.5, "r²SCAN": -35.7, "PBEsol": -33.3}, "core's_part_of_a_in_HSE06_MHz": 4.41, "axial_b_MHz": {"HSE06": -6.46, "DD-PBE0": -6.46, "r²SCAN": -6.23, "PBEsol": -6.03}, "principal_values_in_HSE06_MHz": [-48.7, -29.5, -29.1], "axis_of_b_in_HSE06": "0.38 0.62 0.69", "quadrupole_coupling_eQVzz/h_MHz": {"HSE06": -3.51, "DD-PBE0": -3.49, "r²SCAN": -3.44, "PBEsol": -3.28}, "η_in_HSE06": 0.9}, {"nucleus": "¹⁷O", "count": 1, "place_Å": "2.43 -0.68 -1.44", "from_the_nearest_atom_with_the_most_spin_Å": 2.78, "neighbours": "3 Hf at 2.05 to 2.12 Å", "spin_on_each_atom": {"HSE06": 0.044, "DD-PBE0": 0.044, "r²SCAN": 0.043, "PBEsol": 0.044}, "spin_in_its_sphere_in_HSE06": {"s": 0.003, "p": 0.018}, "isotropic_a_MHz": {"HSE06": -26.4, "DD-PBE0": -26.1, "r²SCAN": -28.8, "PBEsol": -23.6}, "core's_part_of_a_in_HSE06_MHz": 2.68, "axial_b_MHz": {"HSE06": -4.05, "DD-PBE0": -4.06, "r²SCAN": -4.11, "PBEsol": -3.79}, "principal_values_in_HSE06_MHz": [-34.5, -22.3, -22.3], "axis_of_b_in_HSE06": "-0.63 0.63 0.45", "quadrupole_coupling_eQVzz/h_MHz": {"HSE06": 1.62, "DD-PBE0": 1.59, "r²SCAN": 1.54, "PBEsol": 1.38}, "η_in_HSE06": 0.77}, {"nucleus": "¹⁷⁷Hf", "count": 1, "place_Å": "3.86 3.60 -0.02", "from_the_nearest_atom_with_the_most_spin_Å": 3.27, "neighbours": "7 O at 2.11 to 2.25 Å", "spin_on_each_atom": {"HSE06": 0.007, "DD-PBE0": 0.007, "r²SCAN": 0.007, "PBEsol": 0.009}, "spin_in_its_sphere_in_HSE06": {"d": 0.006}, "isotropic_a_MHz": {"HSE06": 9.81, "DD-PBE0": 9.98, "r²SCAN": 9.36, "PBEsol": 10.1}, "axial_b_MHz": {"HSE06": 0.76, "DD-PBE0": 0.77, "r²SCAN": 0.69, "PBEsol": 0.81}, "principal_values_in_HSE06_MHz": [11.3, 9.22, 8.89], "axis_of_b_in_HSE06": "0.17 0.77 0.61"}], "agreement_between_methods": {"about": "Each is against HSE06. The overlap is 1 − Σ|s − s′|/Σ(|s| + |s′|) over all atoms, and is 1 where their spins are the same. The counts and the mean are over the shells above that have a principal value of 5 MHz or more in HSE06, and the mean is of the changes' sizes, in the principal value whose axis lies nearest to that of HSE06's largest. DD-PBE0 has nearly HSE06's share of exact exchange in this host, so their agreement is little test.", "DD-PBE0": {"overlap_of_the_atoms'_spins": 0.99, "shells_with_the_same_sign_of_a": "8 of 8", "same_strongest_shell": true, "mean_change_in_the_largest_principal_value_percent": 4}, "r²SCAN": {"overlap_of_the_atoms'_spins": 0.98, "shells_with_the_same_sign_of_a": "7 of 7", "same_strongest_shell": true, "mean_change_in_the_largest_principal_value_percent": 3}, "PBEsol": {"overlap_of_the_atoms'_spins": 0.94, "shells_with_the_same_sign_of_a": "8 of 8", "same_strongest_shell": true, "mean_change_in_the_largest_principal_value_percent": 12}}, "host_crystal": {"space_group": "Pca2_1", "primitive_cell_Å": ["0.0000 5.0301 0.0000", "0.0000 0.0000 5.0588", "5.2461 0.0000 0.0000"], "supercell_matrix": [[-2, 1, -1], [1, -2, -1], [-1, -2, 1]], "nearest_image_Å": 12.4}, "run_times": ["a rough start in PBEsol or PBEsol+U, an HSE06 relaxation, and the couplings in HSE06 and then in the three other methods, in VASP (144 atoms): 5,699 s on 16 vCPUs (AMD EPYC)."]}